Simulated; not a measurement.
{"formula": "Ag3ReBr2Cl6", "space_group": "C2/m", "property": "Bader charges", "method": {"name": "r²SCAN+rVV10, with Bader's analysis of the density", "program": "our DFT code", "known_error": "In our tests on over 100 crystals, our DFT code's and VASP's mean charges of an element differed by 0.01 e in the median, and by about 0.3 e at most, in perchlorates, where our DFT code's match a calculation with all the electrons."}, "notes": ["A Bader charge is not an oxidation state: in a salt it's usually smaller, and in an alloy it also counts how the atoms share the space.", "Our own script averages the atoms' charges, and gives any maximum of the density on a bond between two like atoms of a non-metal or metalloid to those atoms.", "Electrons between the atoms, as in an electride, count as an atom's unless the density has a maximum there.", "The values leave out spin–orbit coupling.", "The remaining notes are on the crystal's structure and ground state.", "Without a U, r²SCAN+rVV10 can turn an insulating oxide or halide with moments into a metal.", "The magnetic orders were compared without spin–orbit coupling, which is strong on Re, and can change which is lowest.", "r²SCAN+rVV10 can give a metal moments that are too large, or that the real one lacks, and can choose the wrong order."], "structure": {"cell": {"a": 14.086, "b": 7.224, "c": 5.703, "beta": 93.25}, "sites": [["Ag", "2a", 0, 0, 0], ["Ag", "4f", 0.25, 0.25, 0.5], ["Re", "2d", 0, 0.5, 0.5], ["Br", "4i", 0.1813, 0, 0.2073], ["Cl", "4i", 0.3734, 0, 0.7447], ["Cl", "8j", 0.0775, 0.2687, 0.7275]], "relaxed_in": "r²SCAN+rVV10", "starting_structure": "a calculated one from the Alexandria database"}, "values": {"mean_charges_e": {"Ag": 0.63, "Re": 1.86, "Br": -0.4, "Cl": -0.49}, "mean_basin_volumes_Å3": {"Ag": 19.5, "Re": 13.0, "Br": 32.6, "Cl": 25.5}}, "ground_state": {"method": "r²SCAN+rVV10", "program": "our DFT code", "energy_above_hull_meV_per_atom": 0, "magnetic_order": "ferromagnetic"}, "notes_on_the_results": {"notes": ["The remaining notes are on the crystal's structure and ground state.", "The ground state's Fermi level lies about 0.5 eV below a gap of about 0.5 eV, with 1 hole between them for every 12 atoms."]}, "run_times": {"this_property": ["Our DFT code, r²SCAN+rVV10 single point with Bader charges (12 atoms, 480 k-points, spin-polarised): 1.7 min on 16 vCPUs (Intel Xeon)."]}}